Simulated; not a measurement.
{"step": "SiI2N(C(CH3)(NCH(CH3)2))(CH(CH3)2)* → SiIN(C(CH3)(NCH(CH3)2))(CH(CH3)2)* + I*", "face": "NiSi(111)", "about": "Part of a network of reactions for the thermal atomic layer deposition of NiSi on itself. The slab was cut from the crystal at rev-vdW-DF2's lattice (a = 5.156, b = 3.364, c = 5.600 Å), and is 8.2 Å thick, with its lowest 57% of atoms held and Ni and Si outermost. In rev-vdW-DF2 it had the lowest surface energy, by only 1 to 3%, of 39 endings of 9 low-index faces that aren't polar, each in its smallest cell, at chemical potentials midway between those of the film's equilibria with its two neighbouring solids. In rev-vdW-DF2's tests of this slab with Cl, CO and an adatom, a finer k-mesh than the energies' moved an energy of adsorption by up to 0.01 eV (0.8%), a wider cell (where the site was the same) by 0.009 eV (0.7%), and more held layers by 0.03 eV (2.3%), where the percentages are of those energies' mean size.", "method": "Plane-wave PAW DFT in our DFT code. rev-vdW-DF2 made the structures and vibrations, from starts that learned potentials proposed, and r²SCAN+rVV10, optB88-vdW and RPBE are single points on those structures. optB88-vdW is close kin to rev-vdW-DF2, so their agreement shows little, and RPBE has no dispersion, so it binds large fragments too weakly. A star marks what is adsorbed. Each fragment is alone in its cell on a clean face, where a film that grows is crowded and rough. Energies are electronic, with no zero-point energy unless they say so. The slab is Ni56Si64, with its lowest 68 atoms held, in a cell of 1.54 nm² by 27.5 Å, with a dipole correction. Its k-mesh is 2×2 shifted for structures and 3×3 shifted for energies, which are extrapolated from a Gaussian smearing of 0.2 eV. Each energy had a search for lower electronic states. rev-vdW-DF2's also tested for a magnet, and the other methods have spin only where it found one. Wavenumbers are with the slab held still, so by the reduced mass the stretch of a bond to one of its atoms is too low, by up to about half where that atom is much the lighter. Reactants and products are each at their lowest found, and apart, from runs that aren't among those timed here. Atoms count as bonded within 1.22 times the sum of their covalent radii plus 0.1 Å, and hollows of different stacking aren't told apart.", "search": "The learned potential PET-MAD began 18 scans and 40 guesses with the bonds half made, and refined the lowest, which it also tried at 24 other places. Another learned potential climbed from 32 copies of the lowest tops. DFT tried 2 of the lowest paths, and a lower one may exist. Moves between sites and conformers are taken to be faster than the step. One calculator jumped between all these structures, which is the likely cause of any warning on its trajectory's energy.", "known_errors": ["Against 15 barriers of small molecules on Ru, Rh, Ir and NiAl, derived from measurements (three are those of functionals that match molecular beams, one of them RPBE), the mean absolute error was 0.41 eV (46% of the mean size) in rev-vdW-DF2, 0.50 (55%) in r²SCAN+rVV10, 0.35 (39%) in optB88-vdW and 0.16 (18%) in RPBE. On average rev-vdW-DF2 put the 7 from the gas 0.56 eV (77%) too low, the 5 splittings on the surface 0.29 eV (31%) too low and the 3 recombinations 0.28 eV (22%) too high. In rev-vdW-DF2, 29 differences between them of over 0.2 eV (0.87 on average) were 58% off, and 86% had the right sign. So rev-vdW-DF2 missed our pass mark (0.2 eV and 25%, with differences under 50% off and 85% right in sign). RPBE met it. Trends between faces are barely tested. No measured case had a halogen, a precursor or a large ligand, or was on Mo or a silicide.", "A random 162 steps were searched again on PET-MAD alone, about three times as hard and from another seed. In rev-vdW-DF2 its top was over 0.1 eV lower (about 14% of a typical barrier) in 24, and that much higher in 11. Only 10 of the lower ones were converged saddles that lead to the products, and those were at most 0.5 eV lower.", "As a test of the program alone, VASP made r²SCAN+rVV10 single points on the same structures for 1099 steps of smaller fragments without spin. Its barriers differed from our DFT code's by a mean 0.004 eV (0.6% of their mean size), and by at most 0.03."], "outcome": "The top is a saddle that was converged on DFT's forces, with a negative curvature along its mode. DFT relaxations from its two sides gave the structures before and after it. Those could stop at 0.05 eV/Å, so either may be a shelf and no true minimum.", "top_above_the_reactants_eV": {"rev-vdW-DF2": 0.1, "r²SCAN+rVV10": 0.04, "optB88-vdW": 0.08, "RPBE": 0.1, "range": "0.06 eV, of values near zero (0.06 eV without RPBE)"}, "reaction_energy_eV": {"rev-vdW-DF2": -0.66, "r²SCAN+rVV10": -0.94, "optB88-vdW": -0.57, "RPBE": -0.39, "range": "0.55 eV, 86% of their mean size (0.37 eV without RPBE)", "signs": "agree"}, "rates": {"about": "By transition-state theory, at kT/h over the highest in free energy of the top and the two sides, with no tunnelling, diffusion or count of equivalent paths. Where two fragments meet, a constant is per site, and is to be multiplied by both coverages. The adsorbate's atoms vibrate harmonically on a rigid slab, with imaginary modes and those under 50 cm⁻¹ raised to that, which understates the entropy of what is loosely bound.", "°C": [200, 300, 400], "forward": {"rev-vdW-DF2_zero_point_change_to_the_top_eV": -0.01, "rev-vdW-DF2_prefactor_over_the_top_at_300_°C_per_s": "2.9e+12", "log10_rate_constant_per_s": {"rev-vdW-DF2": [11.5, 11.7, 11.8], "r²SCAN+rVV10": [12.2, 12.2, 12.3], "optB88-vdW": [11.6, 11.8, 11.9], "RPBE": [11.5, 11.7, 11.8], "range": [0.7, 0.5, 0.5], "range_without_RPBE": [0.7, 0.5, 0.5]}}, "backward": {"rev-vdW-DF2_zero_point_change_to_the_top_eV": 0.04, "rev-vdW-DF2_prefactor_over_the_top_at_300_°C_per_s": "2.2e+13", "log10_rate_constant_per_s": {"rev-vdW-DF2": [4.8, 6.3, 7.4], "r²SCAN+rVV10": [2.5, 4.4, 5.8], "optB88-vdW": [5.9, 7.2, 8.2], "RPBE": [7.7, 8.7, 9.4], "range": [5.2, 4.3, 3.6], "range_without_RPBE": [3.4, 2.8, 2.4]}}}, "in_rev-vdW-DF2": {"apart": {"SiI2N(C(CH3)(NCH(CH3)2))(CH(CH3)2)*": "N to 1 Si; Si to 1 Ni; I to 1 Si", "SiIN(C(CH3)(NCH(CH3)2))(CH(CH3)2)*": "C to 1 Si; N to 1 Si (×2); Si to 1 Ni and 3 Si", "I*": "I to 1 Si"}, "along_the_path": {"before": {"eV_against_the_top_on_the_structures_mesh": -0.11, "parting_Si28–I30_Å": 2.72, "bonded": "N to 1 Si; Si to 1 Ni; I to 1 Si"}, "top": {"eV_against_the_top_on_the_structures_mesh": 0.0, "parting_Si28–I30_Å": 3.75, "bonded": "N to 1 Si; Si to 1 Ni; I to 1 Si"}, "after": {"eV_against_the_top_on_the_structures_mesh": -0.22, "parting_Si28–I30_Å": 4.28, "bonded": "N to 1 Si; Si to 1 Ni and 1 Si; I to 1 Ni and 1 Si"}}, "at_the_top": {"bonds_to_the_slab_Å": {"N6–Si(s)": [1.9], "Si28–Ni(s)": [2.12], "I30–Si(s)": [2.56]}, "own_bonds_Å": {"C1–C5": 1.5, "C5–N6": 1.34, "N6–C7": 1.5, "C7–C9": 1.53, "C7–C13": 1.53, "C5–N17": 1.35, "N17–C18": 1.5, "C18–C20": 1.53, "C18–C24": 1.53, "N17–Si28": 1.84, "Si28–I29": 2.52}, "bader_charge_e": -0.54, "bader_charges_e": {"C1": 0.02, "C5": 1.0, "N6": -1.36, "C7": 0.29, "C9": 0.02, "C13": 0.01, "N17": -1.4, "C18": 0.31, "C20": 0.02, "C24": 0.01, "Si28": 1.24, "I29": -0.45, "I30": -0.44}, "work_function_eV": {"clean": 4.92, "with_it": 3.96}, "d_band_centre_of_the_bonded_atoms_when_clean_eV": -2.01, "largest_move_of_a_slab_atom_Å": 0.15, "wavenumbers_cm-1": "18 23 33 42 59 60 72 75 83 115 123 136 138 145 169 183 193 207 214 225 237 252 262 294 325 359 381 409 418 426 454 511 568 572 713 783 825 869 902 908 911 930 931 985 1012 1022 1100 1109 1111 1120 1148 1157 1292 1293 1304 1338 1348 1353 1357 1370 1376 1402 1418 1424 1426 1432 1438 1441 1443 1447 1457 1459 1481 2913 2925 2935 2939 2942 2955 2983 2999 3006 3008 3012 3014 3022 3023 3037 3053 3117", "structure_Å": "C1 0.00 0.00 4.21; H2 0.88 0.63 4.06; H3 -0.78 0.62 4.66; H4 0.24 -0.80 4.91; C5 -0.48 -0.56 2.90; N6 -1.03 0.23 1.97; C7 -1.56 1.59 2.30; H8 -1.87 1.97 1.32; C9 -2.83 1.50 3.15; H10 -2.64 1.18 4.18; H11 -3.55 0.80 2.70; H12 -3.30 2.49 3.18; C13 -0.54 2.60 2.83; H14 -0.45 2.61 3.92; H15 -0.86 3.61 2.53; H16 0.46 2.44 2.39; N17 -0.37 -1.89 2.66; C18 0.73 -2.73 3.25; H19 0.82 -3.55 2.52; C20 0.40 -3.37 4.60; H21 -0.57 -3.87 4.59; H22 1.17 -4.13 4.82; H23 0.41 -2.64 5.43; C24 2.08 -2.01 3.26; H25 2.23 -1.39 4.16; H26 2.21 -1.38 2.37; H27 2.88 -2.77 3.24; Si28 -1.80 -2.68 1.81; I29 -3.43 -3.11 3.68; I30 -0.51 -6.14 2.41; Si(s) -1.05 -0.24 0.13; Ni(s) -2.31 -2.21 -0.20; Si(s) 0.13 -6.31 -0.06"}}, "notes": ["Whatever has over nine atoms other than H is in a wider cell than the rest. Each energy is taken against its own cell's clean slab."], "doubts": ["Some of these results are doubtful; see the notes after them."], "notes_on_the_results": {"doubts": ["SiIN(C(CH3)(NCH(CH3)2))(CH(CH3)2)* moves an atom of the slab by 0.86 Å, so it doesn't simply lie on the face as that was cut.", "On a rigid slab the saddle has no imaginary mode, so its lowest one is left out of the rates."]}, "run_times": ["a search for a fragment's poses with the learned potential PET-MAD (150 atoms): 1,322 s on 16 vCPUs (AMD EPYC).", "a search for a step's saddles with the learned potential PET-MAD (150 atoms): 2,254 s on 16 vCPUs (Intel Xeon).", "rev-vdW-DF2 search for a saddle and its ends in our DFT code, with the learned potential PET-MAD choosing the steps, 2 runs (150 atoms): 737 to 9,530 s each on 16 vCPUs (Intel Xeon).", "rev-vdW-DF2 relaxation of a slab in our DFT code (120 atoms): 55 s on 16 vCPUs (AMD EPYC).", "rev-vdW-DF2 single point on a slab in our DFT code, with a search for lower electronic states, 3 runs (120 to 150 atoms): 36 to 1,021 s each on 16 vCPUs (AMD EPYC, Intel Xeon).", "r²SCAN+rVV10 single point on a slab in our DFT code, with a search for lower electronic states, 2 runs (120 to 150 atoms): 214 to 494 s each on 16 vCPUs (AMD EPYC, Intel Xeon).", "optB88-vdW single point on a slab in our DFT code, with a search for lower electronic states, 2 runs (120 to 150 atoms): 69 to 236 s each on 16 vCPUs (AMD EPYC, Intel Xeon).", "RPBE single point on a slab in our DFT code, with a search for lower electronic states, 2 runs (120 to 150 atoms): 54 to 231 s each on 16 vCPUs (AMD EPYC, Intel Xeon).", "searches for saddles and their ends with a learned potential, and not DFT (150 atoms): 38 s on one shared H100.", "rev-vdW-DF2 force constants of an adsorbate by finite differences in our DFT code, 5 runs (150 atoms): 1,096 to 3,003 s each on 16 vCPUs (AMD EPYC, Intel Xeon)."]}